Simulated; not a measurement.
{"formula": "Ba5Mn3O12F", "space_group": "P6_3/m", "property": "refractive index and optical absorption", "method": {"name": "r²SCAN+U by independent particles, moved to HSE06's gap, without excitons, local fields, phonons or spin–orbit coupling", "program": "dft", "known_error": "We have no test on magnets, and in our tests on 54 other crystals with direct gaps over 1.2 eV, it missed the refractive index measured below the gap by 3% on average."}, "notes": ["In a magnet one shift for all transitions is crude, and those within an ion's own shell, which colour many such crystals, are missing.", "The onsets share the error of HSE06's gap. In our tests on 44 magnetic insulators of 3d metals, HSE06 missed the measured gap, mostly an edge of absorption, by 0.7 eV on average, and was usually too wide.", "Coordinates of k are in the reciprocal axes of the conventional cell.", "The remaining notes are on the crystal's structure and ground state.", "In our tests on oxides, the gap in r²SCAN with a U missed measured ones by 0.5 eV on average, and was about as often too wide as too narrow.", "r²SCAN+U can choose the wrong magnetic order, or give one to a crystal that really has none."], "caution": "Some of these results are doubtful; see the notes after them.", "structure": {"cell": {"a": 10.307, "c": 7.691}, "sites": [["Ba", "4f", "1/3", "2/3", 0.0026], ["Ba", "6h", 0.2383, 0.012, 0.25], ["Mn", "6h", 0.0281, 0.6261, 0.25], ["O", "6h", 0.1144, 0.5231, 0.25], ["O", "6h", 0.4773, 0.3166, 0.25], ["O", "12i", 0.0897, 0.7414, 0.0761], ["F", "2b", 0, 0, 0]], "relaxed_in": "r²SCAN+U (U = 1.7 eV on Mn)", "starting_structure": "a calculated one from the Materials Project"}, "values": {"refractive_index_at_long_wavelengths": 1.92, "electronic_permittivity": 3.68, "refractive_index_at_589_nm": 1.97, "birefringence_at_long_wavelengths": 0.008, "birefringence_at_589_nm": 0.007, "abbe_number": 23, "onset_of_direct_absorption_at_1_per_μm_eV": 3.64, "onset_above_band_gap_eV": 0.0, "onset_of_direct_absorption_at_10_per_μm_eV": 3.88, "direct_absorption_at_589_nm_per_μm": 0, "efficiency_of_an_ideal_solar_cell_0.5_μm_thick_by_direct_absorption_percent": 0.7}, "ground_state": {"method": "r²SCAN+U", "program": "dft", "energy_above_hull_meV_per_atom": 15, "magnetic_order": "ferrimagnetic", "kind_of_order_is_decided_in_this_method": false}, "notes_on_the_results": {"notes": ["Every transition is moved up by 1.43 eV, which makes the least direct gap 3.64 eV, as in HSE06. That is also its band gap, to within 0.02 eV.", "The transition across r²SCAN+U's least direct gap, at a point near k = (0.17, 0, 0), is weak: its Kane energy 2|p|²/m is 0.15 eV, as a mean over polarisations (0.00 across c and 0.45 along c). The first transition at that point whose mean Kane energy is 1 eV or more lies 1.99 eV higher.", "Some polarisation reaches 1 per μm at 3.64 eV, and at 3.77 eV all of them do, a spread of 0.13 eV. By axis, it is first reached at 3.76 eV across c and 3.64 eV along c.", "Up to 11 eV, the mean ε₂, smoothed by 0.1 eV, has peaks of 1.7 at 4.1 eV, 4.5 at 6.5 eV, 5.1 at 7.6 eV and 5.0 at 8.7 eV.", "The order of its spins splits polarisations that the given structure makes alike, so the spread of the onsets is unsure, and the birefringence may owe something to that order.", "The remaining notes are on the crystal's structure and ground state.", "The crystal lies 15 meV per atom above another structure of this formula, one from the Materials Project in space group P6_3/m too but with its atoms arranged differently.", "The magnetic order is undecided, since the lowest states are too close to rank with confidence."]}, "run_times": {"this_property": ["HSE06 single point with band energies (42 atoms, 12 k-points, bands at 5 k-points, spin-polarised): 5.0 min on 32 vCPUs (Intel Xeon).", "r²SCAN+U single point with independent-particle optics (42 atoms, 80 k-points, 398 bands, k·p interpolation between the k-points, spin-polarised): 13 min on 16 vCPUs (Intel Xeon).", "r²SCAN+U single point with independent-particle optics (42 atoms, 80 k-points, 1 k-point for the optics, 143 empty bands, spin-polarised): 14 min on 16 vCPUs (Intel Xeon).", "Together these used 9.9 vCPU-hours."]}}